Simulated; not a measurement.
{"formula": "Zn4Te3Se", "space_group": "P-43m", "property": "second-order optical susceptibility", "method": {"name": "r²SCAN perturbation theory to third order, for the electrons at low frequency with the ions held, on the structure from r²SCAN+rVV10", "program": "The DFT code, with our own scripts for the figures over directions", "known_error": "In our tests on 17 crystals with gaps over 1.5 eV in r²SCAN, a main entry was typically 15% from the one measured with infrared light and at worst 3 times it, in NaNO₂, and small entries were far rougher."}, "notes": ["The response has local fields but no excitons, and keeps r²SCAN's own gap, which is about 1.6 eV on its k-mesh, though a mesh can miss the band edges.", "d is half of χ⁽²⁾, in Voigt's notation with x, y and z along a, b and c. Symmetry, and Kleinman's at low frequency, gives the entries that aren't listed, and all change sign in the inverted crystal.", "A powder's d is Kurtz and Perry's root mean square over orientations, which ignores phase matching. The largest d is a size, without its sign.", "A direction in square brackets is a lattice vector's.", "The values leave out spin–orbit coupling.", "The remaining notes are on the crystal's structure and ground state.", "The gap in r²SCAN+rVV10 is typically 20 to 30% too narrow, by our tests.", "With spin–orbit coupling a gap in r²SCAN+rVV10 is usually too narrow, so it needn't be nearer the real one than the gap without."], "structure": {"cell": {"a": 5.974}, "sites": [["Zn", "4e", 0.2406, 0.2406, 0.2406], ["Te", "3c", 0, 0.5, 0.5], ["Se", "1a", 0, 0, 0]], "relaxed_in": "r²SCAN+rVV10", "starting_structure": "an ordered model of a disordered alloy, made by putting other elements into a structure from the Materials Project or the Crystallography Open Database and relaxing it with the learned potential PET-OMat"}, "values": {"powder_d_pm_per_V": 36.9, "largest_d_with_pump_and_harmonic_polarised_alike_pm_per_V": 50.5, "light_polarised_for_that_d": "along [111]", "d_pm_per_V": {"d14": -43.7}, "refractive_index": 2.744, "miller_ratio_pm_per_V": 0.133}, "ground_state": {"method": "r²SCAN+rVV10", "program": "dft", "energy_above_hull_meV_per_atom": 18, "magnetic_order": "none"}, "notes_on_the_results": {"notes": ["Miller's ratio is the powder's d over the cube of the mean linear susceptibility. The run bounds its own numerical error at 0.02 pm/V in an entry of d."]}, "run_times": {"this_property": ["r²SCAN DFPT Raman tensors and χ⁽²⁾ with their ground state (8 atoms, 4×4×4 k-mesh, 7×7×7 k-mesh for the density and further k-points of its own for the field's response): 5.7 min on 16 vCPUs (AMD EPYC)."]}}